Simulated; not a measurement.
{"formula": "GeTe", "space_group": "R3m", "property": "a dopant's or impurity's charge states, levels and formation energy", "of": {"defect": "Si on Ge's site"}, "series": ["Guests on Ge's site in GeTe (R3m)", "Si on Ge's site in different crystals"], "results": {"r²SCAN+rVV10": {"method": {"name": "r²SCAN+rVV10 supercell at one k-point, searched from several starting structures in PBEsol, corrected for its size, and set against HSE06's band edges, with the energies of the states that are stable or nearly so from a larger supercell of 100 atoms at four k-points", "program": "VASP 6.6.1 for the supercells and the alignment of the band edges, and our DFT code for the host's permittivities, gap in HSE06 and competing phases, with our own scripts for the search, the relaxations and the size correction", "known_error": "As it's run here, against 16 measured levels of s and p elements on a site (12 in Si or Ge), this method was 0.09 eV off on average, or 7% of the gap (34% at worst), where guessing mid-gap is 31% off. That passed our mark. It gave no value for 2 more. For impurities of all sorts it missed our pass mark in Ge, since it lacked over a fifth of the levels and it often mistook the change from one guest to another: 29 levels were 24% of the gap off on average, and mostly too high. The tests of the method as it's run here weren't blind: the calculation, and our rules for which values count, were refined after results on those cases had been seen, though nothing was fitted to them. Formation energies were checked only for 8 interstitial 3d metals in Si, and were 0.43 eV (16%) from measured ones on average, and mostly too low.", "formation_energies": "They are VASP's, all lowered by 0.02 eV, which is our DFT code's difference from it on single points at a charge of 0, each with its own elements. That is because VASP's PAW files here are lighter."}, "values": {"host_band_gap_in_HSE06_eV": 0.72, "stable_charges": [0], "transition_levels": [], "formation_energy_with_fermi_level_at_valence_band_top_eV": {"0": 0.68, "-1": 1.72, "-2": 2.64}, "formation_energy_with_fermi_level_in_mid_gap_eV": 0.68, "growth_for_these_energies": {"favours_the_defect": "most", "chemical_potentials_from_elements_at_0_K_eV": {"Si": -0.11, "Ge": 0.0}, "in_equilibrium_with": ["elemental Ge", "solid Si₂Te₃ from our own calculations"]}}, "bader_charges": {"method": "Bader's partition of r²SCAN+rVV10's density in our DFT code, on VASP's structures and spins, in units of e. They are usually much smaller than formal charges.", "by_the_cell's_charge": {"0": {"guest": 0.42, "atom_that_it_replaces": 0.39, "nearest_neighbours": [{"element": "Te", "count": 6, "mean_charge": -0.39, "in_the_perfect_crystal": -0.39}]}}}, "second_code": {"method": "Our DFT code repeated the stable states in r²SCAN+rVV10 as single points on VASP's structures and spins, with its own PAW files and its own energies of the elements. It then searched each for a lower electronic state, with the spin free and the atoms held. The structures, the band edges, any change in a larger supercell and any hydrogen-like estimate are taken from the first calculation, so those aren't checked.", "formation_energy_from_the_elements_in_mid_gap": {"VASP_eV": 0.59, "dft_eV": 0.57, "difference_as_percent": -3.2}, "search_by_charge": {"0": "It found no state more than 0.05 eV lower."}}}, "HSE06": {"method": {"name": "HSE06 supercell at one k-point, with the atoms relaxed from where r²SCAN+rVV10 left them after a search in PBEsol, and corrected for its size, with r²SCAN+rVV10's changes of energy in a larger supercell of 100 atoms at four k-points", "program": "Our DFT code, after the semilocal runs in VASP 6.6.1, with our own scripts for the search, the relaxations and the size correction", "known_error": "As it's run here, against 18 measured levels of s and p elements on a site (13 in Si or Ge), this method was 0.08 eV off on average, or 9% of the gap (36% at worst), and mostly too high, where guessing mid-gap is 32% off. That passed our mark. For impurities of all sorts it missed our pass mark in Ge, since it lacked over a fifth of the levels and it often mistook the change from one guest to another: 30 levels were 24% of the gap off on average, and mostly too high. The tests of the method as it's run here weren't blind: the calculation, and our rules for which values count, were refined after results on those cases had been seen, though nothing was fitted to them."}, "values": {"host_band_gap_eV": 0.72, "stable_charges": [0], "transition_levels": []}}, "DD-RSH-CAM": {"method": {"name": "DD-RSH-CAM supercell at one k-point, with the atoms relaxed from where r²SCAN+rVV10 left them after a search in PBEsol, and corrected for its size, with r²SCAN+rVV10's changes of energy in a larger supercell of 100 atoms at four k-points", "program": "Our DFT code, after the semilocal runs in VASP 6.6.1, with our own scripts for the search, the relaxations and the size correction", "known_error": "As it's run here, against 16 measured levels of s and p elements on a site (13 in Si or Ge), this method was 0.10 eV off on average, or 10% of the gap (42% at worst), and mostly too high, where guessing mid-gap is 31% off. That passed our mark. It gave no value for 2 more. For impurities of all sorts it missed our pass mark in Ge, since it lacked over a fifth of the levels and it often mistook the change from one guest to another: 30 levels were 23% of the gap off on average, and mostly too high. The tests of the method as it's run here weren't blind: the calculation, and our rules for which values count, were refined after results on those cases had been seen, though nothing was fitted to them."}, "values": {"host_band_gap_eV": 0.54, "stable_charges": [0], "transition_levels": []}}}, "agreement": "The functionals r²SCAN+rVV10, HSE06 and DD-RSH-CAM agree that this defect stays neutral, with no donor or acceptor level. These results aren't independent: the hybrids start from r²SCAN+rVV10's structures and spins, or from each other's, and try no other charge, and r²SCAN+rVV10 takes HSE06's band edges.", "formation_energy_from_the_elements_in_mid_gap": {"about": "The guest comes from its element at 0 K, and any atom that it replaces returns to its own, so no compound limits their chemical potentials. The Fermi level is in the middle of HSE06's gap, and each method has its own lowest charge there. The elements have r²SCAN's structures and magnetic orders in each method, but for weak moments and moves worth under 0.05 eV, and any change that r²SCAN found in a larger supercell is added in each. Unless it's noted otherwise, the r²SCAN and rev-vdW-DF2 values are VASP's, shifted by our DFT code's difference from it on single points in r²SCAN. The HSE06 value comes from the same code and supercells as its levels, with no dispersion forces. The rev-vdW-DF2 value comes from single points in VASP on r²SCAN's structures and spins, at each charge within 0.5 eV of the lowest in r²SCAN. HSE06's and rev-vdW-DF2's formation energies haven't been checked against measurements.", "r²SCAN+rVV10": {"program": "VASP, shifted towards our DFT code", "charge": 0, "energy_eV": 0.57}, "HSE06": {"program": "our DFT code", "charge": 0, "energy_eV": 0.59, "by_charge_with_fermi_level_at_valence_band_top_eV": {"0": 0.59}}, "rev-vdW-DF2": {"program": "VASP, shifted towards our DFT code", "charge": 0, "energy_eV": 0.62}, "agreement": {"on_the_sign": "they agree", "spread_eV": 0.05, "spread_as_percent_of_the_mean_size": 8}}, "explaining_quantities": {"about": "These are for the first supercell, and the charges that came out stable, except those whose energy is only an estimate. Each functional relaxes from the last one's structure, and stops once it's predicted to gain under 8 meV more (16 in r²SCAN, after its first step), so distances may be a few hundredths of an Å off its own minimum, or still the last one's. One k-point can split bonds that should be equal, by as much as 6% for a soft centre in a narrow gap, and so a splitting of that size doesn't show a real distortion. A guest's move off its site may be false too. Orbitals are Kohn–Sham ones at the supercell's one k-point, which misses the band edges, and count from that functional's own valence-band top with no correction for the cell's charge, so they aren't transition levels. The nearest atoms needn't all be bonded.", "host_band_edges_on_r²SCAN+rVV10's_structure_with_the_mean_potentials_aligned": {"r²SCAN+rVV10": {"valence_band_top_eV": 0.0, "conduction_band_bottom_eV": 0.52}, "HSE06": {"valence_band_top_eV": -0.11, "conduction_band_bottom_eV": 0.61}}, "host_static_permittivity_in_r²SCAN_principal_values": [39.2, 105.8, 105.8], "r²SCAN+rVV10": {"moments_and_shares": "within VASP's atomic spheres", "nearest_atoms_of_the_replaced_atom_Å": {"Te": [2.8, 2.86, 2.86, 3.17, 3.18, 3.23]}, "by_charge": {"0": {"no_atom_moved_in_this_functional": true, "nearest_atoms_Å": {"Te": [2.72, 2.78, 2.79, 3.14, 3.14, 3.21]}, "guest_off_its_site_Å": 0.02, "largest_move_of_a_host_atom_Å": 0.07, "the_cell's_moment_μB": 0, "highest_filled_orbital": {"eV": -0.39, "percent_on_the_guest": 3}, "lowest_empty_orbital": {"eV": 0.85, "percent_on_the_guest": 1}}}}, "HSE06": {"moments_and_shares": "Hirshfeld's and Voronoi's, in our DFT code", "nearest_atoms_of_the_replaced_atom_Å": {"Te": [2.8, 2.86, 2.86, 3.18, 3.18, 3.23]}, "by_charge": {"0": {"no_atom_moved_in_this_functional": true, "nearest_atoms_Å": {"Te": [2.72, 2.78, 2.79, 3.14, 3.15, 3.21]}, "guest_off_its_site_Å": 0.02, "largest_move_of_a_host_atom_Å": 0.07, "the_cell's_moment_μB": 0, "highest_filled_orbital": {"eV": -0.46, "percent_on_the_guest": 3}, "lowest_empty_orbital": {"eV": 1.1, "percent_on_the_guest": 2}}}}, "DD-RSH-CAM": {"moments_and_shares": "Hirshfeld's and Voronoi's, in our DFT code", "nearest_atoms_of_the_replaced_atom_Å": {"Te": [2.81, 2.87, 2.87, 3.17, 3.17, 3.22]}, "by_charge": {"0": {"no_atom_moved_in_this_functional": true, "nearest_atoms_Å": {"Te": [2.74, 2.79, 2.8, 3.13, 3.14, 3.2]}, "guest_off_its_site_Å": 0.02, "largest_move_of_a_host_atom_Å": 0.07, "the_cell's_moment_μB": 0, "highest_filled_orbital": {"eV": -0.45, "percent_on_the_guest": 3}, "lowest_empty_orbital": {"eV": 0.9, "percent_on_the_guest": 2}}}}}, "structure": {"host": {"relaxed_in": "r²SCAN+rVV10", "relaxed_by": "our DFT code", "cell": {"a": 4.171, "c": 10.808}, "sites": [["Ge", "3a", 0, 0, 0], ["Te", "3a", 0, 0, 0.4678]], "starting_structure": "a calculated one from the Materials Project"}, "defect_in_r²SCAN+rVV10": {"supercell_vectors_Å": [[0.0, 0.0, -10.808], [10.428, 6.021, -3.603], [0.0, -12.042, -3.603]], "the_16_nearest_atoms_from_the_guest_by_charge_Å": {"0": [["Te", -1.99, -1.16, 1.45], ["Te", 0.05, 2.38, 1.45], ["Te", 2.09, -1.16, 1.45], ["Te", -2.02, 1.21, -2.07], ["Te", 0.04, -2.36, -2.08], ["Te", 2.12, 1.21, -2.08], ["Ge", -4.15, 0.01, -0.03], ["Ge", -2.07, -3.61, -0.03], ["Ge", -2.08, 3.6, -0.03], ["Ge", 2.1, 3.6, -0.03], ["Ge", 2.09, -3.62, -0.03], ["Ge", 4.18, 0.0, -0.03], ["Ge", -2.07, 1.21, 3.58], ["Ge", 0.02, -2.41, 3.58], ["Ge", 2.09, 1.2, 3.59], ["Ge", -2.08, -1.2, -3.6]]}}}, "notes": {"on all the methods": ["Charges from +2 to −2 were calculated, in a supercell of 50 atoms whose images lie 10.8 Å apart. There, at one mean-value k-point, away from Γ, VASP relaxed 54 defect structures with PBEsol, and then, with r²SCAN+rVV10, the best at each charge that the defect held. A relaxation stops, often at its first step in the second functional, once it is predicted to gain under 4 meV more in the first or 8 meV in the second (16 after its first step), and that gain is counted. One that runs out of steps may have up to 50 meV left. The size correction (after Kumagai and Oba) uses a static permittivity of 39 to 106 by axis. Of the structures in PBEsol, 28 began from random distortions, at charges of 0, −1 and −2, and 18 of these came to no usable end. Where PBEsol left other forms near the best there, the lowest few were relaxed in r²SCAN+rVV10 too. That stage found no clearly lower state that is counted.", "An electron that might trap itself beside it wasn't sought.", "Only the nearest neighbours are listed, so longer bonds may be left out.", "Every value leaves out spin–orbit coupling, which in r²SCAN+rVV10 narrows the host's gap by 0.10 eV (20%).", "The host was relaxed with its symmetry kept. On a coarser k-mesh that both codes took, VASP's gap with the supercell's PAW files differs from our DFT code's in HSE06 by −0.020 eV (−2.7%), and in DD-RSH-CAM by +0.030 eV (+5.5%).", "DD-RSH-CAM's share of exact exchange comes from the electronic permittivity in r²SCAN, and wasn't made self-consistent. Fitted to the screening in the random-phase approximation on r²SCAN's bands, its inverse range is 1.21 Å⁻¹.", "The search can still miss a lower structure. In 91 settled defects of a random sample, twelve further random starting structures at each charge that they held lowered the least energy at some Fermi level by over 0.1 eV in 11, in r²SCAN's first supercell. The median of those falls was 0.4 eV (17% of the gap), and the largest 1.9 eV. Counting unstable charges too, 27 of 424 states fell by over 0.1 eV. This record's values include no such further random structures.", "To scale any error here, 0.1 eV is 14% of this crystal's gap in HSE06. The tests and other runs of ours that the methods' notes cite mostly used earlier builds of the programs."], "on r²SCAN+rVV10": ["Aligned by the mean electrostatic potential, HSE06's valence-band top lies 0.11 eV below r²SCAN+rVV10's, and its conduction-band bottom 0.09 eV above r²SCAN+rVV10's, whose gap is 0.52 eV with the supercell's settings. Unless it is said below, a deep level stays put while those edges move, so its depth changes by that edge's shift.", "With r²SCAN+rVV10, VASP also relaxed the states that are stable or nearly so in a larger supercell, of 100 atoms whose images lie 14.0 Å apart, and corrected them likewise. That changed their energies by −0.01 eV at 0 and +0.03 eV at −1. In that cell they and the perfect crystal were last relaxed with four k-points in place of one, which by itself changed their energies by up to 0.01 eV, except that a state with a trapped or a widely spread carrier kept one, and takes that change from a state without it. One k-point had distorted the perfect crystal there, by 0.06 Å (root mean square), which the four undid. The first supercell keeps such a distortion, of 0.04 Å in r²SCAN+rVV10, so its structures are less sure. The results include those changes, while the structures are the first cell's. Any other charge takes the change of the nearest one that was repeated. Counting from the valence-band top, the first cell alone gave no level in the gap.", "The defect is neutral at every Fermi level, with no level in the gap. No negative state was found to be stable in the gap (though the crossing (0/−1) lies only 0.32 eV inside the conduction band).", "At a charge of 0, it has 6 Te at 2.72 to 3.21 Å, where Ge had 6 Te at 2.81 to 3.23 Å.", "At a charge of −1 and −2, where it isn't stable, the last carriers may be the band's own, which only so small a cell holds near the defect.", "The chemical potentials rest on energies at 0 K in r²SCAN+rVV10, by our DFT code, of the elements, the host and any competing phases, each relaxed within its symmetry and searched for lower magnetic states in small cells. Those phases were picked from lists of known and predicted crystals by earlier calculations and learned potentials' estimates, so one may have been missed. Unmeasured cells that seem to be only the host with a little of the guest weren't counted.", "The potentials depend on a compound of which our lists have no measured structure. If it isn't really so stable, the defect would usually cost less."], "on HSE06": ["Our DFT code then relaxed the perfect cell and three of the defect's structures in HSE06, on the same lattice but without dispersion forces. The perfect cell's atoms moved by up to 0.01 Å, which gained 0.01 eV, and the defect's structures were given the same moves beforehand. The valence-band top and the gap of 0.72 eV are HSE06's by our DFT code for the crystal's own cell, whose atoms were relaxed likewise, but on a k-mesh and with its symmetry kept. That hardly changed the gap.", "At each structure's end our DFT code searched for a lower electronic state, with the net spin free. The atoms were held in that search, so it can miss a state that is lower only once they have moved. For the states that count it found none more than 0.03 eV lower.", "With r²SCAN+rVV10, VASP also relaxed the states that are stable or nearly so in a larger supercell, of 100 atoms whose images lie 14.0 Å apart, and corrected them likewise. That changed their energies by −0.01 eV at 0 and +0.03 eV at −1. In that cell they and the perfect crystal were last relaxed with four k-points in place of one, which by itself changed their energies by up to 0.01 eV, except that a state with a trapped or a widely spread carrier kept one, and takes that change from a state without it. One k-point had distorted the perfect crystal there, by 0.06 Å (root mean square), which the four undid. The first supercell keeps such a distortion, of 0.04 Å in r²SCAN+rVV10, so its structures are less sure. HSE06 wasn't run in that cell, and its energies at those charges are given the same changes. Any other charge takes the change of the nearest one that was repeated.", "The defect is neutral at every Fermi level, with no level found in the gap. No positive state was found to be stable in the gap. No negative state was found to be stable in the gap (though the crossing (0/−1) lies only 0.31 eV inside the conduction band).", "Counting from the valence-band top, the study from r²SCAN+rVV10's energies, in the same gap, has no level in the gap.", "At a charge of 0, it has 6 Te at 2.72 to 3.21 Å, where Ge had 6 Te at 2.81 to 3.24 Å.", "The defect's own relaxation in HSE06 gained 0.00 eV at 0, 0.01 eV at −1 and 0.02 eV at −2."], "on DD-RSH-CAM": ["Our DFT code then relaxed the perfect cell and three of the defect's structures in DD-RSH-CAM, on the same lattice but without dispersion forces. The perfect cell's atoms moved by up to 0.01 Å, which gained 0.01 eV, and the defect's structures were given the same moves beforehand. The valence-band top and the gap of 0.54 eV are DD-RSH-CAM's by our DFT code for the crystal's own cell, whose atoms were relaxed likewise, but on a k-mesh and with its symmetry kept. That narrowed the gap by 0.01 eV. DD-RSH-CAM's share of exact exchange falls from 100% at short range to 3% at long range, which is the inverse of the crystal's electronic permittivity, and is half way between at 0.4 Å.", "At each structure's end our DFT code searched for a lower electronic state, with the net spin free. The atoms were held in that search, so it can miss a state that is lower only once they have moved. For the states that count it found none more than 0.03 eV lower.", "With r²SCAN+rVV10, VASP also relaxed the states that are stable or nearly so in a larger supercell, of 100 atoms whose images lie 14.0 Å apart, and corrected them likewise. That changed their energies by −0.01 eV at 0 and +0.03 eV at −1. In that cell they and the perfect crystal were last relaxed with four k-points in place of one, which by itself changed their energies by up to 0.01 eV, except that a state with a trapped or a widely spread carrier kept one, and takes that change from a state without it. One k-point had distorted the perfect crystal there, by 0.06 Å (root mean square), which the four undid. The first supercell keeps such a distortion, of 0.04 Å in r²SCAN+rVV10, so its structures are less sure. DD-RSH-CAM wasn't run in that cell, and its energies at those charges are given the same changes. Any other charge takes the change of the nearest one that was repeated.", "The defect is neutral at every Fermi level, with no level found in the gap. No positive state was found to be stable in the gap. No negative state was found to be stable in the gap (though the crossing (0/−1) lies only 0.28 eV inside the conduction band).", "Counting from the valence-band top, the study from r²SCAN+rVV10's energies, in HSE06's gap of 0.7 eV, has no level in the gap.", "At a charge of 0, it has 6 Te at 2.74 to 3.20 Å, where Ge had 6 Te at 2.82 to 3.22 Å.", "The defect's own relaxation in DD-RSH-CAM gained 0.00 eV at 0, 0.00 eV at −1 and 0.00 eV at −2."]}, "run_times": ["HSE06 single point, with a search for lower states, in our DFT code (50 atoms): 167 s on 8 vCPUs (AMD EPYC).", "HSE06 relaxation, with a search for lower states, in our DFT code (50 atoms): 144 s on 8 vCPUs (AMD EPYC).", "HSE06 band edges of the host in our DFT code (2 atoms): 6 s on 16 vCPUs (AMD EPYC).", "HSE06 relaxation of the host's own cell in our DFT code (2 atoms): 12 s on 8 vCPUs (AMD EPYC).", "HSE06 band edges of the host in our DFT code (2 atoms): 37 s on 8 vCPUs (Intel Xeon).", "HSE06 relaxation, with a search for lower states, in our DFT code, 3 runs (50 atoms): 14 to 23 s each on one H200.", "DD-RSH-CAM single point, with a search for lower states, in our DFT code (50 atoms): 220 s on 8 vCPUs (AMD EPYC).", "DD-RSH-CAM relaxation, with a search for lower states, in our DFT code (50 atoms): 124 s on 8 vCPUs (AMD EPYC).", "DD-RSH-CAM band edges of the host in our DFT code (2 atoms): 9 s on 16 vCPUs (AMD EPYC).", "DD-RSH-CAM relaxation of the host's own cell in our DFT code (2 atoms): 9 s on 8 vCPUs (AMD EPYC).", "DD-RSH-CAM band edges of the host in our DFT code (2 atoms): 42 s on 8 vCPUs (Intel Xeon).", "DD-RSH-CAM relaxation, with a search for lower states, in our DFT code, 3 runs (50 atoms): 15 to 24 s each on one H200.", "HSE06 single point of a reference in our DFT code, 2 runs (2 atoms): 7 to 16 s each on 8 vCPUs (AMD EPYC).", "r²SCAN+rVV10 single point, with a search for lower states, in our DFT code, 2 runs (50 atoms): 34 to 101 s each on 8 vCPUs (AMD EPYC, Intel Xeon).", "r²SCAN+rVV10 single point of a reference in our DFT code, 2 runs (2 atoms): 5 s each on 8 vCPUs (AMD EPYC, Intel Xeon)."]}